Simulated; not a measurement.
{"formula": "Mg2Ge", "space_group": "Fm-3m", "property": "an insulator's quasiparticle gap, as photoemission measures it", "method": {"name": "G₀W₀, starting from the crystal as relaxed in r²SCAN", "program": "dft", "settings": {"start": "r²SCAN"}, "as_run": ["G₀W₀ from r²SCAN, by the DFT code, on the structure that r²SCAN relaxed in the DFT code, with the screening's full dependence on frequency and without spin–orbit coupling or phonons."], "by_quantity": ["band gap, least direct gap: G₀W₀ from r²SCAN"], "in_general": "One step of many-body perturbation theory corrects a starting functional's band edges for screened exchange and correlation. Excitons, phonons and spin–orbit coupling, which usually lower absorption edges, are left out. Started from r²SCAN it averaged 0.1 eV above 24 simple solids' measured gaps, and started from HSE06 0.3, scattering by 0.2. From r²SCAN, shallow filled d levels left gaps too narrow, by 1.4 eV in CuCl and 0.5 in ZnO, probably partly because our basis is incomplete. The DFT code calculates the quasiparticle levels. Our own scripts extrapolate them in plane waves and k-points, interpolate the corrections onto the crystal's denser bands, and for heavy atoms may estimate spin–orbit coupling from its effect in r²SCAN."}, "notes": ["G₀W₀ from r²SCAN, by the DFT code, on the structure that r²SCAN relaxed in the DFT code, with the screening's full dependence on frequency and without spin–orbit coupling or phonons."], "values": {"band_gap_by_G₀W₀_from_r²SCAN_in_eV": 0.76, "least_direct_gap_by_G₀W₀_from_r²SCAN_in_eV": 1.92, "excess_of_the_least_direct_gap_over_the_band_gap_by_G₀W₀_from_r²SCAN_in_eV": 1.17}, "structure": {"cell": {"a": 6.367}, "sites": [["Mg", "8c", 0.25, 0.25, 0.25], ["Ge", "4a", 0, 0, 0]], "relaxed_in": "r²SCAN", "starting_structure": "a measured one from the Crystallography Open Database"}, "notes_on_the_results": {"notes": ["Band gap by G₀W₀: 0.76 eV, indirect, from Γ to X. The least direct gap is 1.92 eV, at Γ.", "In r²SCAN, G₀W₀'s two edge states lie 0.43 eV apart. With bare exact exchange in place of r²SCAN's exchange and correlation they would lie 4.4 eV apart, so screening takes back 3.7 eV. The quasiparticles' weights Z are 0.77 at the top and 0.78 at the bottom.", "Convergence: 216 k-points, with the screening and the empty bands cut off at 100 eV, give an unconverged 0.57 eV. Extrapolating the mesh, from 64 and 216 points, changes that by +0.03 eV. Extrapolating the basis, by runs with harder PAW files and cutoffs of up to 600 eV on a coarser mesh, changes it by +0.16 eV. The numerical error is about ±0.06 eV, mostly from the basis.", "Spin–orbit coupling narrows r²SCAN's gap by 0.07 eV, and with its effect on each edge G₀W₀ would give about 0.69 eV."], "on_the_method": {"caveats": ["The numerical error is about ±0.06 eV, mostly from the basis."], "uncertainty_of_the_calculation": {"band gap": "0.06 eV"}}}, "run_times": {"this_calculation": ["G₀W₀@r²SCAN quasiparticle energies with their ground state, 6 runs (3 atoms): from 2 s (2×2×2 k-mesh, 164 bands, 100 eV screening cutoff) to 9.2 min (2×2×2 k-mesh, 2,171 bands, 600 eV screening cutoff) on 4 vCPUs (Intel Xeon), summing to 14 min.", "r²SCAN single point with band energies (3 atoms, 7×7×7 k-mesh, bands at 13 k-points): 4 s on 4 vCPUs (Intel Xeon).", "r²SCAN+SOC single point with band energies (3 atoms, 6×6×6 k-mesh, with a search for the band edges over many further k-points): 15 s on 4 vCPUs (Intel Xeon).", "Together these used 56 vCPU-minutes."]}}